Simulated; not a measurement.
{"formula": "Dy2MoO6", "space_group": "C2/c", "property": "orbital make-up of the electronic states", "method": {"name": "r²SCAN, with Löwdin's projections of the states", "program": "our DFT code", "known_error": "In our tests on 61 crystals, our DFT code and VASP agreed within 0.05 eV on a centre and 1 point on a share nine times in ten, but another choice of orbitals often changes a share by 10 to 60% of itself, and typically moves a centre by 0.1 eV, or by 0.3 for an early metal's d and 0.7 for a metal's p."}, "notes": ["Our DFT code projects the states on free atoms' orbitals, made orthogonal by Löwdin's method, and our own script averages over energy, so counts and shares are approximate.", "A shell's centre is the mean energy of the middle 80% of its filled states, over all its element's atoms, and its marks are the means around their 10% and 90% points. Its count includes its share of the bonds, so a formally empty shell has one too.", "What a shell has below the lowest energy that is counted, as in the 2s bands of N, O and F, is left out, so its count can be short.", "Energies are from the valence-band top, and states are counted down to −12 eV. A shell may have gaps between its marks, so its centre is a mean and needn't be a level. Weight in a distant band can pull a mark far out, and the centre too.", "The shares of the highest filled and the lowest empty state are means over any states that are degenerate with them. Those within 0.3 eV can differ, since a flatter band nearby can outweigh that state.", "The rest of the states lies in shells that aren't named, such as most elements' outer s, or in no orbital, as between the atoms. Most metals' empty p shells aren't projected on, so their neighbours' counts and shares take in part of that weight.", "The d shell of Dy is wide enough to take in part of the neighbours' states, so its weight in the filled states can be too high.", "The remaining notes are on the crystal's structure and ground state.", "Dy is calculated as trivalent, with its 4f electrons held in the core, so their moment and levels are left out. Its PAW file is pslibrary's, regenerated with an added f projector that was set by agreement with VASP.", "The gap in r²SCAN is usually too narrow, but the 4f levels that are left out, above all Pr's and Tb's, can really lie inside a wide gap, and make the real one narrower still."], "caution": "The crystal's structure or ground state is in some doubt; see the notes after the results.", "values": {"filled_shells": {"Dy 5d": {"electrons_per_atom": 1.2, "centre_eV": -2.98, "lower_mark_eV": -5.3, "upper_mark_eV": -1.2}, "Mo 4d": {"electrons_per_atom": 3.3, "centre_eV": -5.1, "lower_mark_eV": -5.8, "upper_mark_eV": -3.6}, "O 2p": {"electrons_per_atom": 4.8, "centre_eV": -2.76, "lower_mark_eV": -5.3, "upper_mark_eV": -1.0}}, "shares_within_0.3_eV_of_the_valence_band_top_percent": {"O 2p": 93, "Dy 5d": 4, "the rest": 2}, "shares_within_0.3_eV_of_the_conduction_band_bottom_percent": {"Mo 4d": 60, "O 2p": 30, "Dy 5d": 5, "the rest": 5}, "shares_of_the_highest_filled_state_percent": {"O 2p": 94, "Dy 5d": 4, "the rest": 2}, "shares_of_the_lowest_empty_state_percent": {"Mo 4d": 61, "O 2p": 27, "Dy 5d": 4, "the rest": 8}}, "structure": {"cell": {"a": 16.34, "b": 11.014, "c": 5.34, "beta": 108.3}, "sites": [["Dy", "4e", 0, 0.1078, 0.25], ["Dy", "4e", 0, 0.6355, 0.25], ["Dy", "8f", 0.168, 0.1165, 0.8791], ["Mo", "8f", 0.1545, 0.3591, 0.4383], ["O", "8f", 0.0725, 0.2357, 0.5832], ["O", "8f", 0.08, 0.4684, 0.4855], ["O", "8f", 0.0916, 0.0182, 0.0792], ["O", "8f", 0.1057, 0.2796, 0.1313], ["O", "8f", 0.2283, 0.2965, 0.7404], ["O", "8f", 0.2356, 0.4478, 0.3617]], "relaxed_in": "r²SCAN", "starting_structure": "a measured one from the Crystallography Open Database"}, "ground_state": {"method": "r²SCAN", "program": "our DFT code", "energy_above_hull_meV_per_atom": 0, "magnetic_order_without_4f_moments": "none"}, "notes_on_the_results": {"notes": ["The remaining notes are on the crystal's structure and ground state.", "Learned potentials relaxed some other structures of this formula and put them higher, and DFT didn't calculate them, so one may still be lower."]}, "run_times": {"this_property": ["Our DFT code, r²SCAN single point with density of states (36 atoms, 45 k-points, 539-point k-mesh for the density of states): 1.8 min on 16 vCPUs (AMD EPYC)."]}}